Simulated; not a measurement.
{"formula": "KCuNiSe3", "space_group": "P2_1/m", "property": "band gap", "method": {"name": "HSE06, without phonons or spin–orbit coupling", "program": "dft", "known_error": "In our tests HSE06 left no gap in two magnets that are measured to have one of about 1 eV or more."}, "notes": ["The calculation keeps the crystal's symmetry, so it could miss a gap that needs orbitals or charges to order, or atoms to pair.", "The remaining notes are on the crystal's structure and ground state.", "Without a U, r²SCAN can turn an insulating sulfide or selenide with moments into a metal, as r²SCAN did GaV₄S₈ in our tests, though most such metals had no gap in HSE06 either."], "caution": "The crystal's structure or ground state is in some doubt; see the notes after the results.", "values": {"band_gap_eV": 0.0, "sizes_of_the_largest_moments_within_atomic_spheres_μB": {"Ni": 0.91, "Se": 0.15, "Cu": 0.11}}, "structure": {"cell": {"a": 8.282, "b": 3.726, "c": 9.237, "beta": 110.82}, "sites": [["K", "2e", 0.2758, 0.25, 0.233], ["Cu", "2e", 0.4332, 0.25, 0.9076], ["Ni", "2e", 0.8319, 0.25, 0.3567], ["Se", "2e", 0.3593, 0.25, 0.63], ["Se", "2e", 0.7429, 0.25, 0.071], ["Se", "2e", 0.9752, 0.25, 0.63]], "relaxed_in": "r²SCAN", "starting_structure": "a calculated one from the Open Quantum Materials Database"}, "ground_state": {"method": "r²SCAN", "program": "dft", "energy_above_hull_meV_per_atom": 58, "band_gap_eV": 0.0, "magnetic_order": "ferromagnetic", "kind_of_order_is_decided_in_this_method": false}, "notes_on_the_results": {"notes": ["Neither spin has a gap at the Fermi level in HSE06.", "The remaining notes are on the crystal's structure and ground state.", "The magnetic order is undecided, since the lowest states are too close to rank with confidence. DFT often gives a metal weak moments that the real one lacks, so this one's may not be real."]}, "run_times": {"this_property": ["HSE06 single point with band energies (12 atoms, 70 k-points, bands at 8 k-points, spin-polarised): 73 s on 16 vCPUs (AMD EPYC).", "HSE06 single point with band energies (12 atoms, 70 k-points, bands at 8 k-points, spin-polarised): 4.7 min on 32 vCPUs (Intel Xeon).", "PBEsol+U single point, 6 runs (12 atoms, 12 k-points, spin-polarised): 6 to 15 s each on 4 vCPUs (Intel Xeon), summing to 71 s.", "PBEsol+U search for the lowest filling of the orbitals (12 atoms, 12 k-points, spin-polarised, light settings): 24 s on 4 vCPUs (Intel Xeon).", "Together these used 2.9 vCPU-hours."]}}